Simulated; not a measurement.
{"formula": "Ag3AuSe2", "space_group": "I4_132", "property": "point defect", "of": {"defect": "Mn on Ag's site"}, "method": {"name": "HSE06 supercell at one k-point, with the atoms held where r²SCAN left them after a search in PBEsol, and corrected for its size", "program": "VASP 6.6.1, with our DFT code for the band gap and the permittivities, and pydefect 0.10.1 for the correction", "known_error": "Twelve levels of V to Ni in five semiconductors, none an oxide or halide, lay 0.2 eV too near the valence band on average and up to 0.75."}, "notes": ["Charges from +4 to 0 were calculated, in a supercell of 48 atoms whose images lie 10.0 Å apart. There, at one mean-value k-point, away from Γ, VASP relaxed 30 defect structures with PBEsol, and then, with r²SCAN, the best at each charge that the defect held. A relaxation stops, often at its first step in the second functional, once it is predicted to gain under 4 meV more in the first or 8 meV in the second, and that gain is counted. One that runs out of steps may have up to 50 meV left. The size correction (after Kumagai and Oba) uses a static permittivity of 21, from our DFT code's perturbation theory with r²SCAN. That functional gives this crystal a direct gap of only 0.43 eV, so the permittivity is a rough one, from a coarse k-mesh that avoids the points of high symmetry.", "VASP then ran HSE06 on three of the defect's structures and on the perfect cell, with the atoms held. Those are the states that were stable in r²SCAN or might become so, with any other spin that lay lowest in PBEsol but that neither of the two could hold, and the hybrid hasn't tested any other charge. The valence-band top is the perfect cell's highest level, moved by r²SCAN's step from its k-point to the true top, and the gap of 0.9 eV is HSE06's by our DFT code. These values leave out spin–orbit coupling, which widens the ground state's gap by 0.02 eV.", "Where Mn has a partly filled d or f shell, its levels are less sure, since its structures and spins come from semilocal functionals, and a hybrid too can misplace such a shell.", "Only the nearest neighbours are listed, so longer bonds may be left out.", "The remaining notes are on the crystal's structure and ground state.", "r²SCAN puts Cu's and Ag's filled d levels too high, so such a compound's gap is typically 0.6 to 1.1 eV too narrow, and can close."], "caution": "Some of these results are doubtful; see the notes after them.", "values": {"host_band_gap_eV": 0.89, "stable_charges": [1, 0], "further_charges_may_be_stable": true, "transition_levels": [{"charges": "+1/0", "above_valence_band_eV": null, "below_conduction_band_eV": null}]}, "structure": {"cell": {"a": 10.036}, "sites": [["Ag", "24f", 0.3708, 0, 0.25], ["Au", "8a", 0.125, 0.125, 0.125], ["Se", "16e", 0.2675, 0.2675, 0.2675]], "relaxed_in": "r²SCAN", "starting_structure": "a measured one from the Crystallography Open Database"}, "ground_state": {"method": "r²SCAN", "program": "our DFT code", "energy_above_hull_meV_per_atom": 0, "magnetic_order": "none"}, "notes_on_the_results": {"notes": ["As the Fermi level rises through the gap, the defect's charge goes from +1 to 0. (+1/0) isn't settled: at a charge of 0, a further electron may well be held like the one before it, but this method can't show by how much. It isn't known whether the defect can turn negative.", "Counting from the valence-band top, the study from r²SCAN's energies, in the same gap, has (+1/0) not settled.", "At a charge of +1, with five unpaired electrons and 96% of the atoms' spin on one Mn, it has 4 Se at 2.64 to 2.68 Å, 2 Au at 2.97 Å and 4 Ag at 3.12 to 3.26 Å, where Ag had 4 Se at 2.76 to 2.88 Å, 4 Ag at 3.04 to 3.11 Å and 2 Au at 3.04 Å.", "In HSE06 some of the charge is in a band at a charge of +4 and 0, so those are left out.", "These further numbers aren't settled. A state at a charge of 0 isn't counted, since some of the charge is in a band. If it is counted, then by HSE06's own states, at +4, +1 and 0, (+1/0) lies 0.52 eV inside the conduction band. The energy of so spread an electron depends on the cell. At its one k-point, the perfect crystal's lowest empty level lies 0.77 eV above the conduction-band bottom, and the electron gains up to 0.13 eV by exchange with itself.", "The remaining notes are on the crystal's structure and ground state.", "The ground state's band edges weren't searched for again with spin–orbit coupling, so its gap with that may be too wide."]}, "run_times": {"this_property": ["Our DFT code, HSE06 single point, 2 runs (24 atoms, 3×3×3 k-mesh): 1.7 min each on 16 vCPUs (AMD EPYC).", "Our DFT code, r²SCAN single point with band energies (24 atoms, 32 k-points, bands at 4 k-points): 22 s on 4 vCPUs (AMD EPYC).", "Our DFT code, r²SCAN DFPT permittivity and Born charges with their ground state (24 atoms, 3×3×3 k-mesh): 12 min on 16 vCPUs (AMD EPYC).", "Our DFT code, r²SCAN DFPT Γ-point phonons with their ground state (24 atoms, 3×3×3 k-mesh): 35 min on 16 vCPUs (AMD EPYC).", "pydefect, finite-size charge corrections, 29 runs: 2 to 4 s each on 4 vCPUs, summing to 67 s.", "Its runs, timed or not, include those on the perfect crystal, and the semilocal search for the defect's structures."]}}